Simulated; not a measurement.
{"series": "The ions of ScCl3L (L neutral), in the gas", "what_changes": "the ligand L", "about": "These values are gathered from the members' own records, and the series may have further members that aren't given here. A pair of members is compared in the methods that have both. The methods disagree on it if two put it in opposite orders, each by more than any stated margin, and it's otherwise too close to tell if one is within that margin. Signs are counted likewise. A percentage is null where the mean size is within the margin. Agreement between methods doesn't show that they're right.", "quantities": [{"quantity": "the vertical ionisation energy, in eV", "methods_and_checks": ["Single points in PySCF, in a triple-zeta basis with diffuse functions (quadruple zeta for CCSD(T)), on ωB97X-D3(BJ) structures, with a shared spin–orbit shift and, unless the value is vertical, zero-point energy. A member may never have been made. The check that follows covers only the members that are marked as within it. On 24 measured vertical ionisation energies of transition metals' compounds (d⁰ and d¹⁰ halides and oxides, metallocenes and two carbonyls), ωB97M-V is off by a mean of 0.22 eV (2.3%), which passes the limit of 5% that was set beforehand, as do its trends."], "members": [{"member": "ScCl3(C2H4) (L = C2H4, ethylene)", "ωB97M-V": 11.17, "PBE0-D3(BJ)": 10.66, "r²SCAN-D4": 10.4, "B2GP-PLYP-D3(BJ)": 10.99, "CCSD(T)": 11.26}, {"member": "ScCl3(CO) (L = CO, carbonyl)", "ωB97M-V": 11.38, "PBE0-D3(BJ)": 10.87, "r²SCAN-D4": 10.61, "B2GP-PLYP-D3(BJ)": 11.19, "CCSD(T)": 11.45}, {"member": "ScCl3(PH3) (L = PH3, phosphine)", "ωB97M-V": 11.08, "PBE0-D3(BJ)": 10.54, "r²SCAN-D4": 10.27, "B2GP-PLYP-D3(BJ)": 10.89, "CCSD(T)": 11.17}, {"member": "ScCl3(PMe3) (L = PMe3, trimethylphosphine)", "ωB97M-V": 10.1, "PBE0-D3(BJ)": 9.78, "r²SCAN-D4": 9.54, "B2GP-PLYP-D3(BJ)": 10.05}, {"member": "ScCl3(AsH3) (L = AsH3, arsine)", "ωB97M-V": 11.1, "PBE0-D3(BJ)": 10.56, "r²SCAN-D4": 10.29, "B2GP-PLYP-D3(BJ)": 10.91, "CCSD(T)": 11.18}, {"member": "ScCl3(NH3) (L = NH3, ammine)", "ωB97M-V": 11.01, "PBE0-D3(BJ)": 10.48, "r²SCAN-D4": 10.21, "B2GP-PLYP-D3(BJ)": 10.84, "CCSD(T)": 11.12}, {"member": "ScCl3(NHMe2) (L = NHMe2, dimethylamine)", "ωB97M-V": 10.89, "PBE0-D3(BJ)": 10.35, "r²SCAN-D4": 10.08, "B2GP-PLYP-D3(BJ)": 10.72, "CCSD(T)": 10.99}, {"member": "ScCl3(NMe3) (L = NMe3, trimethylamine)", "ωB97M-V": 10.83, "PBE0-D3(BJ)": 10.28, "r²SCAN-D4": 10.01, "B2GP-PLYP-D3(BJ)": 10.64}, {"member": "ScCl3(py) (L = py, pyridine)", "ωB97M-V": 10.64, "PBE0-D3(BJ)": 10.07, "r²SCAN-D4": 9.74, "B2GP-PLYP-D3(BJ)": 10.52}, {"member": "ScCl3(NCMe) (L = NCMe, acetonitrile)", "ωB97M-V": 10.61, "PBE0-D3(BJ)": 10.1, "r²SCAN-D4": 9.83, "B2GP-PLYP-D3(BJ)": 10.46, "CCSD(T)": 10.74}, {"member": "ScCl3(OH2) (L = OH2, aqua)", "ωB97M-V": 11.11, "PBE0-D3(BJ)": 10.6, "r²SCAN-D4": 10.33, "B2GP-PLYP-D3(BJ)": 11.14, "CCSD(T)": 11.22}, {"member": "ScCl3(OMe2) (L = OMe2, dimethyl ether)", "ωB97M-V": 10.9, "PBE0-D3(BJ)": 10.38, "r²SCAN-D4": 10.11, "B2GP-PLYP-D3(BJ)": 10.91, "CCSD(T)": 11.0}, {"member": "ScCl3(thf) (L = thf, tetrahydrofuran)", "ωB97M-V": 10.77, "PBE0-D3(BJ)": 10.23, "r²SCAN-D4": 9.91, "B2GP-PLYP-D3(BJ)": 10.77}, {"member": "ScCl3(SMe2) (L = SMe2, dimethyl sulfide)", "ωB97M-V": 10.7, "PBE0-D3(BJ)": 10.27, "r²SCAN-D4": 9.92, "B2GP-PLYP-D3(BJ)": 10.7, "CCSD(T)": 10.82}], "agreement": {"margin": 0.05, "all methods": {"on_each_member's_sign": {"agree": 14, "disagree": 0}, "on_each_pair's_order": {"agree": 75, "disagree": 5, "too_close_to_tell": 11}}, "PBE0-D3(BJ) against ωB97M-V": {"on_each_member's_sign": {"agree": 14, "disagree": 0}, "on_each_pair's_order": {"agree": 83, "disagree": 0, "too_close_to_tell": 8}, "mean_difference": -0.509, "mean_absolute_difference_as_percent_of_the_mean_size": 4.7, "mean_absolute_difference_in_changes_between_members_as_percent_of_their_mean_size": 16.6}, "r²SCAN-D4 against ωB97M-V": {"on_each_member's_sign": {"agree": 14, "disagree": 0}, "on_each_pair's_order": {"agree": 85, "disagree": 0, "too_close_to_tell": 6}, "mean_difference": -0.789, "mean_absolute_difference_as_percent_of_the_mean_size": 7.2, "mean_absolute_difference_in_changes_between_members_as_percent_of_their_mean_size": 19.8}, "B2GP-PLYP-D3(BJ) against ωB97M-V": {"on_each_member's_sign": {"agree": 14, "disagree": 0}, "on_each_pair's_order": {"agree": 76, "disagree": 4, "too_close_to_tell": 11}, "mean_difference": -0.111, "mean_absolute_difference_as_percent_of_the_mean_size": 1.1, "mean_absolute_difference_in_changes_between_members_as_percent_of_their_mean_size": 27.9}, "CCSD(T) against ωB97M-V": {"on_each_member's_sign": {"agree": 10, "disagree": 0}, "on_each_pair's_order": {"agree": 39, "disagree": 0, "too_close_to_tell": 6}, "mean_difference": 0.1, "mean_absolute_difference_as_percent_of_the_mean_size": 0.9, "mean_absolute_difference_in_changes_between_members_as_percent_of_their_mean_size": 8.2}}}, {"quantity": "the adiabatic ionisation energy, in eV", "methods_and_checks": ["Single points in PySCF, in a triple-zeta basis with diffuse functions (quadruple zeta for CCSD(T)), on ωB97X-D3(BJ) structures, with a shared spin–orbit shift and, unless the value is vertical, zero-point energy. A member may never have been made. Each ion has the lowest form that any start reached. Other isomers weren't searched for, and may lie lower. The check that follows covers only the members that are marked as within it. On 23 measured adiabatic ionisation energies of transition metals' compounds (small oxides, carbonyls, Cp compounds and three monofluorides), ωB97M-V is off by a mean of 0.22 eV (2.9%), which passes the limit of 5% that was set beforehand, as do its trends."], "members": [{"member": "ScCl3(C2H4) (L = C2H4, ethylene)", "note": "ScCl3(C2H4)⁺ has 2 stretched or broken Sc–C bonds (3.81, 4.11 Å). Without the long bonds, its pieces are ScCl3 (Hirshfeld charge +0.47) and C2H4 (Hirshfeld charge +0.53). They share the spin, and are closest at Cl and C (2.33 Å). DFT tends to favour such a sharing of the charge falsely. So this value isn't comparable with an intact ion's.", "ωB97M-V": 10.18, "PBE0-D3(BJ)": 9.99, "r²SCAN-D4": 9.91, "B2GP-PLYP-D3(BJ)": 10.25, "CCSD(T)": 10.45}, {"member": "ScCl3(CO) (L = CO, carbonyl)", "ωB97M-V": 10.62, "PBE0-D3(BJ)": 10.43, "r²SCAN-D4": 10.39, "B2GP-PLYP-D3(BJ)": 10.6, "CCSD(T)": 10.73}, {"member": "ScCl3(PH3) (L = PH3, phosphine)", "note": "ScCl3(PH3)⁺ has 1 stretched or broken Sc–P bond (3.75 Å). Without the long bond, its pieces are ScCl3 (Hirshfeld charge +0.40) and PH3 (Hirshfeld charge +0.60). They share the spin, and are closest at Cl and P (2.65 Å). DFT tends to favour such a sharing of the charge falsely. So this value isn't comparable with an intact ion's.", "ωB97M-V": 9.89, "PBE0-D3(BJ)": 9.73, "r²SCAN-D4": 9.66, "B2GP-PLYP-D3(BJ)": 9.94, "CCSD(T)": 10.06}, {"member": "ScCl3(PMe3) (L = PMe3, trimethylphosphine)", "ωB97M-V": 8.89, "PBE0-D3(BJ)": 8.71, "r²SCAN-D4": 8.6, "B2GP-PLYP-D3(BJ)": 8.91}, {"member": "ScCl3(AsH3) (L = AsH3, arsine)", "ωB97M-V": 9.9, "PBE0-D3(BJ)": 9.7, "r²SCAN-D4": 9.64, "B2GP-PLYP-D3(BJ)": 9.93, "CCSD(T)": 10.03}, {"member": "ScCl3(NH3) (L = NH3, ammine)", "ωB97M-V": 10.2, "PBE0-D3(BJ)": 10.0, "r²SCAN-D4": 9.97, "B2GP-PLYP-D3(BJ)": 10.2, "CCSD(T)": 10.33}, {"member": "ScCl3(NHMe2) (L = NHMe2, dimethylamine)", "note": "ScCl3(NHMe2)⁺ has 1 stretched or broken Sc–N bond (4.13 Å). Without the long bond, its pieces are ScCl3 (Hirshfeld charge +0.16) and C2H7N (Hirshfeld charge +0.84). So this value isn't comparable with an intact ion's.", "ωB97M-V": 9.51, "PBE0-D3(BJ)": 9.31, "r²SCAN-D4": 9.21, "B2GP-PLYP-D3(BJ)": 9.59, "CCSD(T)": 9.75}, {"member": "ScCl3(NMe3) (L = NMe3, trimethylamine)", "note": "ScCl3(NMe3)⁺ has 1 stretched or broken Sc–N bond (3.94 Å). Without the long bond, its pieces are ScCl3 (Hirshfeld charge +0.10) and C3H9N (Hirshfeld charge +0.90). So this value isn't comparable with an intact ion's.", "ωB97M-V": 9.22, "PBE0-D3(BJ)": 9.01, "r²SCAN-D4": 8.9, "B2GP-PLYP-D3(BJ)": 9.34}, {"member": "ScCl3(py) (L = py, pyridine)", "ωB97M-V": 9.74, "PBE0-D3(BJ)": 9.53, "r²SCAN-D4": 9.51, "B2GP-PLYP-D3(BJ)": 9.73}, {"member": "ScCl3(NCMe) (L = NCMe, acetonitrile)", "ωB97M-V": 9.77, "PBE0-D3(BJ)": 9.56, "r²SCAN-D4": 9.53, "B2GP-PLYP-D3(BJ)": 9.78, "CCSD(T)": 9.92}, {"member": "ScCl3(OH2) (L = OH2, aqua)", "ωB97M-V": 10.2, "PBE0-D3(BJ)": 10.0, "r²SCAN-D4": 9.97, "B2GP-PLYP-D3(BJ)": 10.19, "CCSD(T)": 10.32}, {"member": "ScCl3(OMe2) (L = OMe2, dimethyl ether)", "ωB97M-V": 9.96, "PBE0-D3(BJ)": 9.76, "r²SCAN-D4": 9.73, "B2GP-PLYP-D3(BJ)": 9.94, "CCSD(T)": 10.09}, {"member": "ScCl3(thf) (L = thf, tetrahydrofuran)", "ωB97M-V": 9.81, "PBE0-D3(BJ)": 9.6, "r²SCAN-D4": 9.57, "B2GP-PLYP-D3(BJ)": 9.79}, {"member": "ScCl3(SMe2) (L = SMe2, dimethyl sulfide)", "note": "ScCl3(SMe2)⁺ has 1 stretched or broken Sc–S bond (3.98 Å). Without the long bond, its pieces are ScCl3 (Hirshfeld charge +0.21) and C2H6S (Hirshfeld charge +0.79). So this value isn't comparable with an intact ion's.", "ωB97M-V": 9.44, "PBE0-D3(BJ)": 9.29, "r²SCAN-D4": 9.2, "B2GP-PLYP-D3(BJ)": 9.51, "CCSD(T)": 9.62}], "agreement": {"margin": 0.05, "all methods": {"on_each_member's_sign": {"agree": 14, "disagree": 0}, "on_each_pair's_order": {"agree": 82, "disagree": 2, "too_close_to_tell": 7}}, "PBE0-D3(BJ) against ωB97M-V": {"on_each_member's_sign": {"agree": 14, "disagree": 0}, "on_each_pair's_order": {"agree": 83, "disagree": 0, "too_close_to_tell": 8}, "mean_difference": -0.194, "mean_absolute_difference_as_percent_of_the_mean_size": 2.0, "mean_absolute_difference_in_changes_between_members_as_percent_of_their_mean_size": 3.9}, "r²SCAN-D4 against ωB97M-V": {"on_each_member's_sign": {"agree": 14, "disagree": 0}, "on_each_pair's_order": {"agree": 84, "disagree": 0, "too_close_to_tell": 7}, "mean_difference": -0.253, "mean_absolute_difference_as_percent_of_the_mean_size": 2.6, "mean_absolute_difference_in_changes_between_members_as_percent_of_their_mean_size": 6.3}, "B2GP-PLYP-D3(BJ) against ωB97M-V": {"on_each_member's_sign": {"agree": 14, "disagree": 0}, "on_each_pair's_order": {"agree": 83, "disagree": 0, "too_close_to_tell": 8}, "mean_difference": 0.0264, "mean_absolute_difference_as_percent_of_the_mean_size": 0.4, "mean_absolute_difference_in_changes_between_members_as_percent_of_their_mean_size": 10.1}, "CCSD(T) against ωB97M-V": {"on_each_member's_sign": {"agree": 10, "disagree": 0}, "on_each_pair's_order": {"agree": 40, "disagree": 0, "too_close_to_tell": 5}, "mean_difference": 0.163, "mean_absolute_difference_as_percent_of_the_mean_size": 1.6, "mean_absolute_difference_in_changes_between_members_as_percent_of_their_mean_size": 14.4}}}, {"quantity": "the adiabatic electron affinity, in eV", "methods_and_checks": ["Single points in PySCF, in a triple-zeta basis with diffuse functions (quadruple zeta for CCSD(T)), on ωB97X-D3(BJ) structures, with a shared spin–orbit shift and, unless the value is vertical, zero-point energy. A member may never have been made. Each ion has the lowest form that any start reached. Other isomers weren't searched for, and may lie lower. The check that follows covers only the members that are marked as within it. On 36 measured adiabatic electron affinities of transition metals' compounds (mostly oxides and carbonyls, with only two halides), ωB97M-V is off by a mean of 0.20 eV (9.8%), which passes the limit of 12% that was set beforehand, as do its trends."], "members": [{"member": "ScCl3(C2H4) (L = C2H4, ethylene)", "ωB97M-V": 1.94, "PBE0-D3(BJ)": 2.02, "r²SCAN-D4": 2.06, "B2GP-PLYP-D3(BJ)": 1.87, "CCSD(T)": 1.84}, {"member": "ScCl3(CO) (L = CO, carbonyl)", "ωB97M-V": 1.92, "PBE0-D3(BJ)": 2.08, "r²SCAN-D4": 2.14, "B2GP-PLYP-D3(BJ)": 1.85, "CCSD(T)": 1.77}, {"member": "ScCl3(PH3) (L = PH3, phosphine)", "ωB97M-V": 1.17, "PBE0-D3(BJ)": 1.13, "r²SCAN-D4": 1.14, "B2GP-PLYP-D3(BJ)": 0.94, "CCSD(T)": 0.92}, {"member": "ScCl3(PMe3) (L = PMe3, trimethylphosphine)", "ωB97M-V": 0.83, "PBE0-D3(BJ)": 0.74, "r²SCAN-D4": 0.74, "B2GP-PLYP-D3(BJ)": 0.59}, {"member": "ScCl3(AsH3) (L = AsH3, arsine)", "ωB97M-V": 1.23, "PBE0-D3(BJ)": 1.19, "r²SCAN-D4": 1.19, "B2GP-PLYP-D3(BJ)": 1.01, "CCSD(T)": 0.98}, {"member": "ScCl3(NH3) (L = NH3, ammine)", "ωB97M-V": 0.74, "PBE0-D3(BJ)": 0.68, "r²SCAN-D4": 0.67, "B2GP-PLYP-D3(BJ)": 0.54, "CCSD(T)": 0.49}, {"member": "ScCl3(NHMe2) (L = NHMe2, dimethylamine)", "ωB97M-V": 0.64, "PBE0-D3(BJ)": 0.57, "r²SCAN-D4": 0.54, "B2GP-PLYP-D3(BJ)": 0.4, "CCSD(T)": 0.37}, {"member": "ScCl3(NMe3) (L = NMe3, trimethylamine)", "ωB97M-V": 0.54, "PBE0-D3(BJ)": 0.45, "r²SCAN-D4": 0.39, "B2GP-PLYP-D3(BJ)": 0.26}, {"member": "ScCl3(py) (L = py, pyridine)", "ωB97M-V": 1.46, "PBE0-D3(BJ)": 1.56, "r²SCAN-D4": 1.64, "B2GP-PLYP-D3(BJ)": 1.35}, {"member": "ScCl3(NCMe) (L = NCMe, acetonitrile)", "note": "ScCl3(NCMe)⁻ has 1 new Sc–C contact at a bonding distance (2.28 Å). So this value isn't comparable with an intact ion's.", "ωB97M-V": 1.44, "PBE0-D3(BJ)": 1.55, "r²SCAN-D4": 1.61, "B2GP-PLYP-D3(BJ)": 1.37, "CCSD(T)": 1.37}, {"member": "ScCl3(OH2) (L = OH2, aqua)", "ωB97M-V": 1.09, "PBE0-D3(BJ)": 1.03, "r²SCAN-D4": 0.98, "B2GP-PLYP-D3(BJ)": 0.87, "CCSD(T)": 0.81}, {"member": "ScCl3(OMe2) (L = OMe2, dimethyl ether)", "ωB97M-V": 0.69, "PBE0-D3(BJ)": 0.61, "r²SCAN-D4": 0.57, "B2GP-PLYP-D3(BJ)": 0.43, "CCSD(T)": 0.39}, {"member": "ScCl3(thf) (L = thf, tetrahydrofuran)", "ωB97M-V": 0.59, "PBE0-D3(BJ)": 0.5, "r²SCAN-D4": 0.46, "B2GP-PLYP-D3(BJ)": 0.33}, {"member": "ScCl3(SMe2) (L = SMe2, dimethyl sulfide)", "note": "ScCl3(SMe2)⁻ has 1 stretched or broken S–C bond (3.64 Å). Without the long bond, its pieces are CH3Cl3SSc (Hirshfeld charge -0.96) and CH3 (Hirshfeld charge -0.04). So this value isn't comparable with an intact ion's. That form came from a start with a ligand already split, which anions with most other ligands didn't have.", "ωB97M-V": 1.18, "PBE0-D3(BJ)": 1.14, "r²SCAN-D4": 1.34, "B2GP-PLYP-D3(BJ)": 1.22, "CCSD(T)": 1.24}], "agreement": {"margin": 0.05, "all methods": {"on_each_member's_sign": {"agree": 14, "disagree": 0}, "on_each_pair's_order": {"agree": 81, "disagree": 1, "too_close_to_tell": 9}}, "PBE0-D3(BJ) against ωB97M-V": {"on_each_member's_sign": {"agree": 14, "disagree": 0}, "on_each_pair's_order": {"agree": 83, "disagree": 0, "too_close_to_tell": 8}, "mean_difference": -0.015, "mean_absolute_difference_as_percent_of_the_mean_size": 7.2, "mean_absolute_difference_in_changes_between_members_as_percent_of_their_mean_size": 17.4}, "r²SCAN-D4 against ωB97M-V": {"on_each_member's_sign": {"agree": 14, "disagree": 0}, "on_each_pair's_order": {"agree": 82, "disagree": 0, "too_close_to_tell": 9}, "mean_difference": 0.000714, "mean_absolute_difference_as_percent_of_the_mean_size": 10.9, "mean_absolute_difference_in_changes_between_members_as_percent_of_their_mean_size": 28.6}, "B2GP-PLYP-D3(BJ) against ωB97M-V": {"on_each_member's_sign": {"agree": 14, "disagree": 0}, "on_each_pair's_order": {"agree": 82, "disagree": 0, "too_close_to_tell": 9}, "mean_difference": -0.174, "mean_absolute_difference_as_percent_of_the_mean_size": 16.2, "mean_absolute_difference_in_changes_between_members_as_percent_of_their_mean_size": 20.2}, "CCSD(T) against ωB97M-V": {"on_each_member's_sign": {"agree": 10, "disagree": 0}, "on_each_pair's_order": {"agree": 40, "disagree": 0, "too_close_to_tell": 5}, "mean_difference": -0.186, "mean_absolute_difference_as_percent_of_the_mean_size": 16.4, "mean_absolute_difference_in_changes_between_members_as_percent_of_their_mean_size": 24.2}}}, {"quantity": "the peak of the total cross section for ionisation by electrons, in Å²", "methods_and_checks": ["The binary-encounter-Bethe (BEB) model, on PySCF's Hartree–Fock orbitals with its threshold moved to DFT's ionisation energy, or on G₀W₀'s levels from ωB97X-D3(BJ). Both have core potentials beyond Ne. On 1 measured peak cross section of a transition metal's compound, BEB on Hartree–Fock's levels is off by 0.30 Å² (2.0%), but that is too few to judge."], "members": [{"member": "ScCl3(C2H4) (L = C2H4, ethylene)", "BEB on Hartree–Fock's levels": 16.9, "BEB on G₀W₀'s levels": 19.0}, {"member": "ScCl3(CO) (L = CO, carbonyl)", "BEB on Hartree–Fock's levels": 14.5, "BEB on G₀W₀'s levels": 16.3}, {"member": "ScCl3(PH3) (L = PH3, phosphine)", "BEB on Hartree–Fock's levels": 16.7, "BEB on G₀W₀'s levels": 18.7}, {"member": "ScCl3(PMe3) (L = PMe3, trimethylphosphine)", "BEB on Hartree–Fock's levels": 23.8, "BEB on G₀W₀'s levels": 27.0}, {"member": "ScCl3(AsH3) (L = AsH3, arsine)", "BEB on Hartree–Fock's levels": 17.2, "BEB on G₀W₀'s levels": 19.0}, {"member": "ScCl3(NH3) (L = NH3, ammine)", "BEB on Hartree–Fock's levels": 15.2, "BEB on G₀W₀'s levels": 17.1}, {"member": "ScCl3(NHMe2) (L = NHMe2, dimethylamine)", "BEB on Hartree–Fock's levels": 19.6, "BEB on G₀W₀'s levels": 22.2}, {"member": "ScCl3(NMe3) (L = NMe3, trimethylamine)", "BEB on Hartree–Fock's levels": 21.8, "BEB on G₀W₀'s levels": 24.7}, {"member": "ScCl3(py) (L = py, pyridine)", "BEB on Hartree–Fock's levels": 23.4, "BEB on G₀W₀'s levels": 26.5}, {"member": "ScCl3(NCMe) (L = NCMe, acetonitrile)", "BEB on Hartree–Fock's levels": 18.3, "BEB on G₀W₀'s levels": 20.5}, {"member": "ScCl3(OH2) (L = OH2, aqua)", "BEB on Hartree–Fock's levels": 14.5, "BEB on G₀W₀'s levels": 16.4}, {"member": "ScCl3(OMe2) (L = OMe2, dimethyl ether)", "BEB on Hartree–Fock's levels": 18.9, "BEB on G₀W₀'s levels": 21.3}, {"member": "ScCl3(thf) (L = thf, tetrahydrofuran)", "BEB on Hartree–Fock's levels": 22.6, "BEB on G₀W₀'s levels": 25.7}, {"member": "ScCl3(SMe2) (L = SMe2, dimethyl sulfide)", "BEB on Hartree–Fock's levels": 20.9, "BEB on G₀W₀'s levels": 23.6}], "agreement": {"BEB on G₀W₀'s levels against BEB on Hartree–Fock's levels": {"on_each_member's_sign": {"agree": 14, "disagree": 0}, "on_each_pair's_order": {"agree": 89, "disagree": 0, "too_close_to_tell": 2}, "mean_difference": 2.41, "mean_absolute_difference_as_percent_of_the_mean_size": 12.8, "mean_absolute_difference_in_changes_between_members_as_percent_of_their_mean_size": 15.9}}}, {"quantity": "the mean static electronic polarisability, in Å³", "methods_and_checks": ["ωB97M-V without its VV10 term, in PySCF, with all electrons in x2c-TZVPPall and diffuse functions. The polarisability is the electronic part alone, from the dipole in small static fields. The check that follows covers only the members that are marked as within it. On 16 measured polarisabilities (of hydrides, halides, three metallocenes and OsO4), ωB97M-V is off by a mean of 0.31 Å³ (3.6%), which passes the limit of 6% that was set beforehand, as do its trends."], "members": [{"member": "ScCl3(C2H4) (L = C2H4, ethylene)", "ωB97M-V": 14.9}, {"member": "ScCl3(CO) (L = CO, carbonyl)", "ωB97M-V": 13.2}, {"member": "ScCl3(PH3) (L = PH3, phosphine)", "ωB97M-V": 15.4}, {"member": "ScCl3(PMe3) (L = PMe3, trimethylphosphine)", "ωB97M-V": 20.6}, {"member": "ScCl3(AsH3) (L = AsH3, arsine)", "ωB97M-V": 16.1}, {"member": "ScCl3(NH3) (L = NH3, ammine)", "ωB97M-V": 13.0}, {"member": "ScCl3(NHMe2) (L = NHMe2, dimethylamine)", "ωB97M-V": 16.3}, {"member": "ScCl3(NMe3) (L = NMe3, trimethylamine)", "ωB97M-V": 17.9}, {"member": "ScCl3(py) (L = py, pyridine)", "ωB97M-V": 20.6}, {"member": "ScCl3(NCMe) (L = NCMe, acetonitrile)", "ωB97M-V": 15.8}, {"member": "ScCl3(OH2) (L = OH2, aqua)", "ωB97M-V": 12.4}, {"member": "ScCl3(OMe2) (L = OMe2, dimethyl ether)", "ωB97M-V": 15.8}, {"member": "ScCl3(thf) (L = thf, tetrahydrofuran)", "ωB97M-V": 18.5}, {"member": "ScCl3(SMe2) (L = SMe2, dimethyl sulfide)", "ωB97M-V": 18.0}]}]}